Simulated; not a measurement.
{"material": "amorphous Al₄₂Si₂₇B₁₈P₁₃ oxide", "family": "silicate glasses and oxynitrides", "design": {"base": "Al", "second": "P", "second_percent": 13, "third": "Si", "third_percent": 27, "fourth": "B", "fourth_percent": 18, "nitrogen": 0}, "nominal_atomic_percent": {"Al": 15.19, "B": 6.51, "O": 63.83, "P": 4.7, "Si": 9.76}, "method": "One cell of this glass, which learned potentials quenched from the melt and DFT then relaxed. One cell's values scatter about the glass's. Springs kept the hot anions from pairing. So fast a quench leaves more disorder than a real glass has, and the composition may really crystallise or unmix. VASP then calculated the cells in r²SCAN+rVV10 at one k-point, without spin. A cell counts as relaxed if no force is over 0.15 eV/Å. A learned potential proposes how the ions follow a strain or a field, and directions in which it slides are pinned. That can leave one cell's modulus a fifth too high. The moduli are Voigt's averages, an upper bound. Neighbours are counted within 1.32 times the cation's usual distance to its three nearest anions, and their means are over the cations. The mean bond length averages each kind of bond's median. The formation energy is from the elements' crystals and molecules, whose runs had their own cutoff and k-meshes, with no correction. The electrons' responses are plain r²SCAN's. The spectrum is of independent electrons on a finer mesh, with the empty bands raised by HSE06's shift. Tauc's line is fitted where α is 30,000 to 200,000 per cm, and no gap is given where it ends well below the cells' lowest transitions. The index is at 633 nm, from ε∞ in a finite field, with that spectrum's dispersion.", "check_against_measurements": {"summary": "Against measurements on dense films and bulk glasses of oxides and oxynitrides, this method's mean error, and its root-mean-square error in a change, were: density 1% low and 5% (45 cases); Young's modulus 18% low and 21% (29 cases); index 1% high and 3% (34 cases); dielectric constant κ 3% low and 37% (76 cases); Tauc gap 13% low and 23% (31 cases, and 1 with no value). Over amorphous materials of all sorts, they were 1% high and 2% for 50 bond lengths, and 1% high and 13% for 53 coordination numbers. No formation energy or thermal conductivity was compared.", "properties": {"density": {"bar": "met", "least_change_taken_as_resolved": "12%"}, "Young's modulus": {"bar": "missed, with an error in a change of 21% (23% among films), against a bar of 11% and 64% for predicting no change", "least_change_taken_as_resolved": "26%"}, "refractive index": {"bar": "missed, with an error in a change of 4.1% among films, against a bar of 3.5% and 19% for predicting no change", "least_change_taken_as_resolved": "7%"}, "dielectric constant κ": {"bar": "missed, with an error in a change of 37% (45% among films), against a bar of 15% and 90% for predicting no change", "least_change_taken_as_resolved": "57%"}, "Tauc gap": {"bar": "missed, with an error in a change of 23%, against a bar of 9% and 39% for predicting no change", "least_change_taken_as_resolved": "26%"}, "mean bond length": {"bar": "missed, with an error in a change of 2.7% among films, against a bar of 2% and 22% for predicting no change", "least_change_taken_as_resolved": "4%"}, "mean coordination number": {"bar": "missed, with an error in a change of 13% (15% among films), against a bar of 10% and 69% for predicting no change", "least_change_taken_as_resolved": "17%"}}}, "atoms_in_the_cell": {"Al": 15, "B": 6, "O": 64, "P": 5, "Si": 10}, "density_g_per_cm3": 2.552, "youngs_modulus_gpa": 78.074, "mean_coordination": 4.111, "mean_bond_length_angstrom": 1.667, "formation_energy_ev_per_atom": -2.885, "bulk_modulus_gpa": 61.488, "shear_modulus_gpa": 30.299, "failures": [], "structure_from_the_learned_potential": {"cubic_cell_side_angstrom": 10.804, "positions_angstrom": {"Al": [[0.725, 8.88, 3.859], [9.298, 1.972, 10.2], [7.18, 5.864, 7.706], [10.341, 6.129, 8.591], [6.953, 0.292, 9.815], [6.808, 3.797, 3.247], [4.802, 2.219, 8.518], [10.685, 7.348, 0.824], [2.942, 6.485, 4.654], [4.812, 6.245, 2.179], [4.164, 3.088, 2.543], [8.574, 7.567, 9.934], [6.785, 1.176, 6.461], [6.128, 9.852, 4.608], [2.712, 5.726, 10.606]], "B": [[1.815, 4.127, 3.638], [7.38, 3.257, 10.711], [7.759, 9.514, 7.97], [4.548, 1.39, 4.666], [2.016, 7.288, 1.943], [2.394, 0.026, 4.702]], "O": [[2.3, 10.314, 6.009], [7.197, 10.792, 7.933], [0.896, 0.575, 8.165], [9.785, 0.172, 6.622], [8.125, 4.49, 7.144], [7.692, 8.98, 9.218], [7.633, 0.059, 4.85], [0.089, 2.466, 10.757], [0.902, 6.196, 7.477], [1.842, 7.963, 5.019], [6.294, 3.942, 0.217], [1.724, 4.343, 0.083], [7.925, 6.317, 0.164], [5.56, 10.115, 2.999], [4.251, 10.002, 0.747], [6.335, 6.636, 6.384], [9.984, 9.048, 4.631], [3.199, 6.035, 6.422], [2.926, 6.058, 8.93], [5.218, 0.862, 9.811], [9.807, 1.454, 4.117], [0.232, 8.827, 6.953], [4.98, 2.483, 4.0], [8.64, 3.703, 0.248], [4.237, 1.871, 1.294], [0.959, 3.085, 3.949], [4.318, 3.638, 9.41], [5.502, 7.776, 1.658], [8.727, 10.65, 2.468], [3.068, 6.897, 2.678], [4.793, 6.625, 4.35], [8.352, 8.936, 6.881], [5.075, 8.753, 5.708], [2.614, 0.825, 10.228], [6.07, 2.371, 7.455], [9.233, 8.6, 0.802], [6.896, 8.105, 4.359], [10.572, 4.53, 9.313], [4.366, 5.637, 0.367], [7.499, 2.162, 3.016], [10.165, 5.78, 1.36], [8.142, 2.242, 6.01], [9.613, 1.889, 8.426], [3.41, 1.465, 7.794], [7.034, 4.251, 4.939], [8.886, 0.252, 10.605], [6.847, 9.996, 0.672], [0.257, 2.229, 6.357], [1.581, 2.933, 8.853], [5.282, 4.543, 2.593], [1.833, 7.019, 0.611], [1.607, 10.348, 3.724], [7.468, 2.067, 10.035], [3.243, 1.044, 4.441], [8.653, 6.614, 8.347], [6.032, 5.63, 8.962], [2.678, 3.914, 2.63], [0.847, 7.951, 2.364], [5.37, 0.596, 5.457], [1.769, 5.259, 4.355], [9.547, 3.98, 5.139], [10.42, 7.347, 9.869], [7.924, 4.882, 2.469], [2.569, 8.098, 7.61]], "P": [[8.144, 3.753, 5.829], [10.518, 1.247, 7.409], [0.769, 3.601, 9.992], [2.398, 6.52, 7.598], [5.812, 7.472, 5.228]], "Si": [[8.337, 0.944, 3.632], [1.769, 8.863, 6.424], [10.525, 2.692, 4.825], [9.731, 9.388, 6.161], [4.05, 0.725, 0.215], [2.196, 1.403, 8.779], [8.66, 5.26, 1.132], [5.491, 9.369, 1.603], [8.514, 10.029, 1.028], [5.273, 4.757, 10.044]]}}, "structure_relaxed_by_dft": {"cubic_cell_side_angstrom": 10.787, "positions_angstrom": {"Al": [[0.708, 8.865, 3.848], [9.284, 1.968, 10.184], [7.174, 5.852, 7.695], [10.328, 6.121, 8.569], [6.935, 0.296, 9.796], [6.782, 3.774, 3.25], [4.792, 2.219, 8.494], [10.673, 7.339, 0.826], [2.942, 6.492, 4.647], [4.806, 6.242, 2.185], [4.155, 3.1, 2.529], [8.564, 7.546, 9.924], [6.779, 1.164, 6.458], [6.126, 9.832, 4.604], [2.709, 5.719, 10.587]], "B": [[1.809, 4.139, 3.626], [7.367, 3.251, 10.695], [7.735, 9.486, 7.962], [4.549, 1.392, 4.644], [2.016, 7.277, 1.942], [2.38, 0.038, 4.679]], "O": [[2.284, 10.319, 5.995], [7.179, 10.77, 7.923], [0.885, 0.57, 8.155], [9.752, 0.166, 6.627], [8.111, 4.472, 7.137], [7.674, 8.952, 9.211], [7.635, 0.04, 4.859], [0.09, 2.463, 10.737], [0.906, 6.192, 7.456], [1.844, 7.965, 5.008], [6.28, 3.935, 0.218], [1.723, 4.337, 0.073], [7.918, 6.294, 0.173], [5.56, 10.105, 2.999], [4.235, 9.99, 0.754], [6.336, 6.617, 6.369], [9.955, 9.032, 4.621], [3.204, 6.04, 6.409], [2.917, 6.054, 8.912], [5.202, 0.868, 9.792], [9.802, 1.442, 4.114], [0.222, 8.814, 6.947], [4.982, 2.493, 3.981], [8.631, 3.691, 0.257], [4.229, 1.88, 1.289], [0.961, 3.09, 3.946], [4.305, 3.629, 9.398], [5.498, 7.767, 1.653], [8.712, 10.619, 2.468], [3.072, 6.895, 2.682], [4.793, 6.619, 4.342], [8.321, 8.906, 6.868], [5.085, 8.734, 5.705], [2.599, 0.818, 10.21], [6.066, 2.37, 7.441], [9.215, 8.577, 0.797], [6.896, 8.082, 4.346], [10.555, 4.526, 9.294], [4.361, 5.635, 0.366], [7.486, 2.144, 3.021], [10.163, 5.765, 1.369], [8.129, 2.229, 5.999], [9.595, 1.89, 8.412], [3.404, 1.463, 7.771], [7.014, 4.232, 4.939], [8.876, 0.249, 10.587], [6.833, 9.985, 0.67], [0.257, 2.216, 6.348], [1.573, 2.929, 8.831], [5.276, 4.546, 2.585], [1.836, 7.009, 0.61], [1.583, 10.337, 3.709], [7.456, 2.06, 10.018], [3.245, 1.042, 4.408], [8.642, 6.601, 8.335], [6.021, 5.626, 8.947], [2.672, 3.929, 2.612], [0.845, 7.936, 2.364], [5.37, 0.598, 5.441], [1.763, 5.273, 4.343], [9.52, 3.97, 5.128], [10.409, 7.325, 9.857], [7.916, 4.848, 2.48], [2.567, 8.095, 7.597]], "P": [[8.123, 3.738, 5.823], [10.492, 1.241, 7.399], [0.765, 3.596, 9.971], [2.398, 6.518, 7.581], [5.817, 7.454, 5.22]], "Si": [[8.331, 0.928, 3.636], [1.758, 8.866, 6.416], [10.512, 2.688, 4.82], [9.697, 9.367, 6.151], [4.038, 0.73, 0.214], [2.19, 1.399, 8.758], [8.657, 5.241, 1.148], [5.484, 9.361, 1.6], [8.501, 10.007, 1.023], [5.262, 4.751, 10.03]]}}, "run_times": ["melt and quench on the learned potential PET-MAD-S 1.6 (with VASP's single points, to correct its pressure), 6 runs (97 to 100 atoms): 5,549 to 6,974 s each on 4 vCPUs (AMD EPYC).", "r²SCAN+rVV10 relaxation in VASP, 6 runs (97 to 100 atoms): 291 to 485 s each on 16 vCPUs (AMD EPYC, Intel Xeon).", "r²SCAN response to a field in VASP, 4 runs (97 to 100 atoms): 605 to 1,773 s each on 16 vCPUs (AMD EPYC, Intel Xeon).", "r²SCAN response to a field in VASP (again, by damped steps, as the Born charges had missed their sum rule), 2 runs (99 to 100 atoms): 1,755 to 1,814 s each on 16 vCPUs (AMD EPYC).", "r²SCAN+rVV10 force constants in VASP, 4 runs (97 to 100 atoms): 404 to 825 s each on 16 vCPUs (AMD EPYC).", "r²SCAN+rVV10 elastic constants in VASP, 6 runs (97 to 100 atoms): 605 to 987 s each on 16 vCPUs (AMD EPYC, Intel Xeon).", "HSE06 levels in VASP, 4 runs (97 to 100 atoms): 120 to 152 s each on 16 vCPUs (AMD EPYC, Intel Xeon).", "r²SCAN optical spectrum in VASP, 4 runs (97 to 100 atoms): 331 to 544 s each on 16 vCPUs (AMD EPYC, Intel Xeon)."]}